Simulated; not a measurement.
{"material": "amorphous La₀.₈Nb₀.₂O₁.₇ on GaN", "family": "amorphous insulators on GaN and silicon carbide", "design": {"channel": "GaN", "host": "La", "guest": "Nb", "share": 0.2, "nitrogen": 0}, "what": "one periodic stack of amorphous La₀.₈Nb₀.₂O₁.₇ and GaN(0001), with two interfaces", "formula": "Ga120La29Nb7H18N120O70", "method": "Quenched from the melt with the learned potential PET-MAD, and partly relaxed in r²SCAN with the channel's inner planes held. The barriers use this stack's line-up, HSE06 edges for the channel, and dielectric-dependent PBE0 edges for the vibrating glass. The channel is two mirrored halves, whose backs are capped with hydrogen and face each other across a gap.", "check_against_measurements": {"summary": "Barriers for holes were compared with 18 photoemission values from three groups, mostly of simple oxides on GaN. A change of insulator within one group's values was 0.63 eV off, against 1.03 eV for predicting no change, but among the metal oxides alone it was hardly better than predicting no change. Barriers for electrons failed the same check (1.6 eV off, no better than no change), and oxynitrides, the interface's own dipole and the other properties are unchecked.", "properties": {"barrier for holes": {"bar": "missed, with an error in a change of 0.63 eV, where 0.5 was allowed and predicting no change gives 1.03", "least_change_taken_as_resolved": "0.65 eV"}}, "failed": {"barrier for electrons": "an error in a change of 1.63 eV, against a bar of 0.50 and 1.60 for predicting no change"}}, "known_limit": "Against 12 measured cases on GaN and SiC, ten of this method's conduction edges were within about 0.8 eV, as often high as low. MgO's was about 3 eV too low, and that of an oxide of Al and Ti 1.5 eV too high. So a change in the barrier for electrons between insulators was no better than predicting none.", "caveats": ["By our own rule, a cell is partly crystallised if its cations' strongest Bragg peak is over half a perfect crystal's. Glassy ones have 0.15 to 0.4 of it, and some lie between.", "The hybrid's gaps of these glasses can miss those of real films by about 2 eV either way. Silica's is 9.9 eV against a measured 8.9 (Afanas'ev and Stesmans, 2000), and MgO's barriers on GaN are 2.3 eV for holes and 0.1 for electrons, against a measured 1.2 and 2.8 (Supardan and colleagues, 2019)."], "against_photoemission": "This very pair wasn't compared. In the check's La₂O₃ on GaN, the barrier for holes is 0.97 eV below one group's measured value. This design may miss by another amount.", "quench_ps": 13.8, "partly_crystallised": false, "strongest_bragg_peak_of_the_cations": 0.372, "barriers_ev": {"electrons": 1.722, "holes": 0.55}, "r2scan_gap_at_one_k_point_ev": 2.377, "largest_force_left_ev_angstrom": 0.205, "structure_from_learned_potential": {"lattice_angstrom": [[9.567, 5.524, 0.0], [-9.567, 5.524, 0.0], [0.0, 0.0, 47.35]], "sites_fractional": [["Ga", 0.9996, 0.4955, 0.5946], ["Ga", 0.1769, 0.8298, 0.5948], ["Ga", 0.0057, 0.0042, 0.5935], ["Ga", 0.1736, 0.331, 0.5944], ["Ga", 0.3348, 0.6638, 0.5926], ["Ga", 0.3366, 0.1607, 0.5952], ["Ga", 0.5032, 0.509, 0.5939], ["Ga", 0.6674, 0.8518, 0.5904], ["Ga", 0.5158, 0.9982, 0.588], ["Ga", 0.6634, 0.3308, 0.5932], ["Ga", 0.8369, 0.6704, 0.5856], ["Ga", 0.8171, 0.152, 0.5905], ["N", 0.1657, 0.6603, 0.5797], ["N", 0.3421, 0.9975, 0.58], ["N", 0.1736, 0.1648, 0.5795], ["N", 0.3346, 0.4989, 0.5791], ["N", 0.4946, 0.8241, 0.5758], ["N", 0.4994, 0.3376, 0.5811], ["N", 0.6712, 0.6779, 0.5801], ["N", 0.8417, 0.001, 0.5775], ["N", 0.6685, 0.1743, 0.5759], ["N", 0.8326, 0.4995, 0.5799], ["N", 0.0089, 0.8357, 0.5805], ["N", 0.9959, 0.3239, 0.5818], ["Ga", 0.1668, 0.666, 0.5383], ["Ga", 0.334, 0.0002, 0.5381], ["Ga", 0.1683, 0.1671, 0.5384], ["Ga", 0.3331, 0.4997, 0.538], ["Ga", 0.4984, 0.8313, 0.5357], ["Ga", 0.499, 0.3333, 0.5388], ["Ga", 0.6651, 0.6675, 0.5372], ["Ga", 0.8351, 0.0004, 0.5367], ["Ga", 0.6672, 0.1682, 0.5358], ["Ga", 0.8334, 0.4976, 0.5374], ["Ga", 0.0036, 0.8361, 0.5376], ["Ga", 0.0002, 0.3321, 0.5388], ["N", 0.0, 0.5, 0.5242], ["N", 0.1667, 0.8333, 0.5242], ["N", 0.0, 0.0, 0.5242], ["N", 0.1667, 0.3333, 0.5242], ["N", 0.3333, 0.6667, 0.5242], ["N", 0.3333, 0.1667, 0.5242], ["N", 0.5, 0.5, 0.5242], ["N", 0.6667, 0.8333, 0.5242], ["N", 0.5, 0.0, 0.5242], ["N", 0.6667, 0.3333, 0.5242], ["N", 0.8333, 0.6667, 0.5242], ["N", 0.8333, 0.1667, 0.5242], ["Ga", 0.0, 0.5, 0.4829], ["Ga", 0.1667, 0.8333, 0.4829], ["Ga", 0.0, 0.0, 0.4829], ["Ga", 0.1667, 0.3333, 0.4829], ["Ga", 0.3333, 0.6667, 0.4829], ["Ga", 0.3333, 0.1667, 0.4829], ["Ga", 0.5, 0.5, 0.4829], ["Ga", 0.6667, 0.8333, 0.4829], ["Ga", 0.5, 0.0, 0.4829], ["Ga", 0.6667, 0.3333, 0.4829], ["Ga", 0.8333, 0.6667, 0.4829], ["Ga", 0.8333, 0.1667, 0.4829], ["N", 0.1667, 0.6667, 0.4693], ["N", 0.3333, 1.0, 0.4693], ["N", 0.1667, 0.1667, 0.4693], ["N", 0.3333, 0.5, 0.4693], ["N", 0.5, 0.8333, 0.4693], ["N", 0.5, 0.3333, 0.4693], ["N", 0.6667, 0.6667, 0.4693], ["N", 0.8333, 1.0, 0.4693], ["N", 0.6667, 0.1667, 0.4693], ["N", 0.8333, 0.5, 0.4693], ["N", 0.0, 0.8333, 0.4693], ["N", 1.0, 0.3333, 0.4693], ["Ga", 0.1667, 0.6667, 0.428], ["Ga", 0.3333, 1.0, 0.428], ["Ga", 0.1667, 0.1667, 0.428], ["Ga", 0.3333, 0.5, 0.428], ["Ga", 0.5, 0.8333, 0.428], ["Ga", 0.5, 0.3333, 0.428], ["Ga", 0.6667, 0.6667, 0.428], ["Ga", 0.8333, 1.0, 0.428], ["Ga", 0.6667, 0.1667, 0.428], ["Ga", 0.8333, 0.5, 0.428], ["Ga", 0.0, 0.8333, 0.428], ["Ga", 1.0, 0.3333, 0.428], ["N", 0.0, 0.5, 0.4145], ["N", 0.1667, 0.8333, 0.4145], ["N", 0.0, 0.0, 0.4145], ["N", 0.1667, 0.3333, 0.4145], ["N", 0.3333, 0.6667, 0.4145], ["N", 0.3333, 0.1667, 0.4145], ["N", 0.5, 0.5, 0.4145], ["N", 0.6667, 0.8333, 0.4145], ["N", 0.5, 0.0, 0.4145], ["N", 0.6667, 0.3333, 0.4145], ["N", 0.8333, 0.6667, 0.4145], ["N", 0.8333, 0.1667, 0.4145], ["Ga", 0.0, 0.5, 0.3732], ["Ga", 0.1667, 0.8333, 0.3732], ["Ga", 0.0, 0.0, 0.3732], ["Ga", 0.1667, 0.3333, 0.3732], ["Ga", 0.3333, 0.6667, 0.3732], ["Ga", 0.3333, 0.1667, 0.3732], ["Ga", 0.5, 0.5, 0.3732], ["Ga", 0.6667, 0.8333, 0.3732], ["Ga", 0.5, 0.0, 0.3732], ["Ga", 0.6667, 0.3333, 0.3732], ["Ga", 0.8333, 0.6667, 0.3732], ["Ga", 0.8333, 0.1667, 0.3732], ["N", 0.1667, 0.6667, 0.3596], ["N", 0.3333, 1.0, 0.3596], ["N", 0.1667, 0.1667, 0.3596], ["N", 0.3333, 0.5, 0.3596], ["N", 0.5, 0.8333, 0.3596], ["N", 0.5, 0.3333, 0.3596], ["N", 0.6667, 0.6667, 0.3596], ["N", 0.8333, 1.0, 0.3596], ["N", 0.6667, 0.1667, 0.3596], ["N", 0.8333, 0.5, 0.3596], ["N", 0.0, 0.8333, 0.3596], ["N", 1.0, 0.3333, 0.3596], ["H", 0.3333, 1.0, 0.3381], ["H", 0.1667, 0.1667, 0.3381], ["H", 0.3333, 0.5, 0.3381], ["H", 0.5, 0.8333, 0.3381], ["H", 0.6667, 0.6667, 0.3381], ["H", 0.6667, 0.1667, 0.3381], ["H", 0.8333, 0.5, 0.3381], ["H", 0.0, 0.8333, 0.3381], ["H", 1.0, 0.3333, 0.3381], ["Ga", 0.0029, 0.5045, 0.9999], ["Ga", 0.1676, 0.8348, 0.9985], ["Ga", 0.0006, 0.0018, 0.0107], ["Ga", 0.1664, 0.3334, 0.0017], ["Ga", 0.3399, 0.6627, 0.9998], ["Ga", 0.3296, 0.1637, 0.9991], ["Ga", 0.5028, 0.5003, 0.9994], ["Ga", 0.6672, 0.8423, 0.0011], ["Ga", 0.4924, 0.9941, 0.9993], ["Ga", 0.6635, 0.3262, 0.9972], ["Ga", 0.8302, 0.6707, 0.9974], ["Ga", 0.8387, 0.1695, 0.0], ["N", 0.1704, 0.6687, 0.0122], ["N", 0.3299, 0.9994, 0.0135], ["N", 0.1676, 0.1689, 0.0154], ["N", 0.3349, 0.496, 0.0141], ["N", 0.498, 0.8332, 0.0144], ["N", 0.5, 0.3299, 0.0124], ["N", 0.6675, 0.6719, 0.0129], ["N", 0.8356, 0.0053, 0.0154], ["N", 0.6661, 0.1616, 0.012], ["N", 0.8319, 0.5016, 0.0108], ["N", 0.9992, 0.832, 0.0132], ["N", 0.0005, 0.3378, 0.0139], ["Ga", 0.1678, 0.667, 0.0542], ["Ga", 0.3332, 0.0, 0.0546], ["Ga", 0.17, 0.1697, 0.0566], ["Ga", 0.3345, 0.5003, 0.0551], ["Ga", 0.4992, 0.8334, 0.0551], ["Ga", 0.5005, 0.333, 0.054], ["Ga", 0.6667, 0.6671, 0.0544], ["Ga", 0.831, 0.0007, 0.0567], ["Ga", 0.666, 0.166, 0.054], ["Ga", 0.8325, 0.4996, 0.0537], ["Ga", 0.9999, 0.8298, 0.0557], ["Ga", 0.9999, 0.3341, 0.0551], ["N", 0.0, 0.5, 0.0684], ["N", 0.1667, 0.8333, 0.0684], ["N", 0.0, 0.0, 0.0684], ["N", 0.1667, 0.3333, 0.0684], ["N", 0.3333, 0.6667, 0.0684], ["N", 0.3333, 0.1667, 0.0684], ["N", 0.5, 0.5, 0.0684], ["N", 0.6667, 0.8333, 0.0684], ["N", 0.5, 0.0, 0.0684], ["N", 0.6667, 0.3333, 0.0684], ["N", 0.8333, 0.6667, 0.0684], ["N", 0.8333, 0.1667, 0.0684], ["Ga", 0.0, 0.5, 0.1097], ["Ga", 0.1667, 0.8333, 0.1097], ["Ga", 0.0, 0.0, 0.1097], ["Ga", 0.1667, 0.3333, 0.1097], ["Ga", 0.3333, 0.6667, 0.1097], ["Ga", 0.3333, 0.1667, 0.1097], ["Ga", 0.5, 0.5, 0.1097], ["Ga", 0.6667, 0.8333, 0.1097], ["Ga", 0.5, 0.0, 0.1097], ["Ga", 0.6667, 0.3333, 0.1097], ["Ga", 0.8333, 0.6667, 0.1097], ["Ga", 0.8333, 0.1667, 0.1097], ["N", 0.1667, 0.6667, 0.1232], ["N", 0.3333, 1.0, 0.1232], ["N", 0.1667, 0.1667, 0.1232], ["N", 0.3333, 0.5, 0.1232], ["N", 0.5, 0.8333, 0.1232], ["N", 0.5, 0.3333, 0.1232], ["N", 0.6667, 0.6667, 0.1232], ["N", 0.8333, 1.0, 0.1232], ["N", 0.6667, 0.1667, 0.1232], ["N", 0.8333, 0.5, 0.1232], ["N", 0.0, 0.8333, 0.1232], ["N", 1.0, 0.3333, 0.1232], ["Ga", 0.1667, 0.6667, 0.1646], ["Ga", 0.3333, 1.0, 0.1646], ["Ga", 0.1667, 0.1667, 0.1646], ["Ga", 0.3333, 0.5, 0.1646], ["Ga", 0.5, 0.8333, 0.1646], ["Ga", 0.5, 0.3333, 0.1646], ["Ga", 0.6667, 0.6667, 0.1646], ["Ga", 0.8333, 1.0, 0.1646], ["Ga", 0.6667, 0.1667, 0.1646], ["Ga", 0.8333, 0.5, 0.1646], ["Ga", 0.0, 0.8333, 0.1646], ["Ga", 1.0, 0.3333, 0.1646], ["N", 0.0, 0.5, 0.1781], ["N", 0.1667, 0.8333, 0.1781], ["N", 0.0, 0.0, 0.1781], ["N", 0.1667, 0.3333, 0.1781], ["N", 0.3333, 0.6667, 0.1781], ["N", 0.3333, 0.1667, 0.1781], ["N", 0.5, 0.5, 0.1781], ["N", 0.6667, 0.8333, 0.1781], ["N", 0.5, 0.0, 0.1781], ["N", 0.6667, 0.3333, 0.1781], ["N", 0.8333, 0.6667, 0.1781], ["N", 0.8333, 0.1667, 0.1781], ["Ga", 0.0, 0.5, 0.2194], ["Ga", 0.1667, 0.8333, 0.2194], ["Ga", 0.0, 0.0, 0.2194], ["Ga", 0.1667, 0.3333, 0.2194], ["Ga", 0.3333, 0.6667, 0.2194], ["Ga", 0.3333, 0.1667, 0.2194], ["Ga", 0.5, 0.5, 0.2194], ["Ga", 0.6667, 0.8333, 0.2194], ["Ga", 0.5, 0.0, 0.2194], ["Ga", 0.6667, 0.3333, 0.2194], ["Ga", 0.8333, 0.6667, 0.2194], ["Ga", 0.8333, 0.1667, 0.2194], ["N", 0.1667, 0.6667, 0.2329], ["N", 0.3333, 1.0, 0.2329], ["N", 0.1667, 0.1667, 0.2329], ["N", 0.3333, 0.5, 0.2329], ["N", 0.5, 0.8333, 0.2329], ["N", 0.5, 0.3333, 0.2329], ["N", 0.6667, 0.6667, 0.2329], ["N", 0.8333, 1.0, 0.2329], ["N", 0.6667, 0.1667, 0.2329], ["N", 0.8333, 0.5, 0.2329], ["N", 0.0, 0.8333, 0.2329], ["N", 1.0, 0.3333, 0.2329], ["H", 0.3333, 1.0, 0.2545], ["H", 0.1667, 0.1667, 0.2545], ["H", 0.3333, 0.5, 0.2545], ["H", 0.5, 0.8333, 0.2545], ["H", 0.6667, 0.6667, 0.2545], ["H", 0.6667, 0.1667, 0.2545], ["H", 0.8333, 0.5, 0.2545], ["H", 0.0, 0.8333, 0.2545], ["H", 1.0, 0.3333, 0.2545], ["O", 0.7218, 0.5199, 0.7448], ["O", 0.1113, 0.9114, 0.8521], ["O", 0.8662, 0.3173, 0.9136], ["O", 0.7531, 0.2047, 0.8137], ["La", 0.9581, 0.2064, 0.8018], ["La", 0.7852, 0.4963, 0.931], ["O", 0.378, 0.2877, 0.847], ["La", 0.8395, 0.7167, 0.71], ["O", 0.1618, 0.4076, 0.8143], ["O", 0.2927, 0.9264, 0.6976], ["O", 0.4248, 0.3237, 0.7284], ["La", 0.519, 0.0558, 0.6574], ["O", 0.2062, 0.1086, 0.904], ["O", 0.3647, 0.6546, 0.9617], ["O", 0.6713, 0.3064, 0.9585], ["O", 0.0221, 0.4116, 0.6869], ["O", 0.7056, 0.9345, 0.7902], ["O", 0.4129, 0.5876, 0.8576], ["Nb", 0.4179, 0.2662, 0.8057], ["O", 0.6511, 0.2891, 0.6308], ["La", 0.3898, 0.5279, 0.733], ["La", 0.5542, 0.6981, 0.8064], ["O", 0.5769, 0.0936, 0.8805], ["O", 0.9492, 0.9828, 0.697], ["Nb", 0.6091, 0.3575, 0.7219], ["O", 0.9977, 0.6971, 0.6816], ["Nb", 0.3361, 0.8505, 0.7286], ["O", 0.6881, 0.788, 0.8537], ["O", 0.4326, 0.8284, 0.8181], ["O", 0.2626, 0.859, 0.7639], ["La", 0.3411, 0.3337, 0.9337], ["O", 0.6867, 0.7607, 0.6764], ["O", 0.3913, 0.5415, 0.6817], ["La", 0.0571, 0.9587, 0.9389], ["O", 0.0224, 0.5055, 0.9583], ["O", 0.5318, 0.5558, 0.6323], ["O", 0.9256, 0.6628, 0.8854], ["O", 0.0671, 0.5282, 0.8603], ["O", 0.5253, 0.9489, 0.7371], ["La", 0.2949, 0.7676, 0.9356], ["Nb", 0.5104, 0.6881, 0.6593], ["La", 0.3384, 0.0739, 0.8701], ["O", 0.1735, 0.3501, 0.7374], ["O", 0.766, 0.1455, 0.6727], ["Nb", 0.0165, 0.3516, 0.9396], ["O", 0.1514, 0.3202, 0.9628], ["O", 0.156, 0.3957, 0.9119], ["O", 0.1929, 0.825, 0.6332], ["O", 0.1486, 0.83, 0.9595], ["O", 0.9954, 0.0142, 0.6318], ["O", 0.2623, 0.6635, 0.7195], ["La", 0.9687, 0.3552, 0.734], ["O", 0.3403, 0.1323, 0.6339], ["O", 0.4615, 0.974, 0.9606], ["La", 0.1474, 0.1328, 0.7318], ["O", 0.5341, 0.4685, 0.8067], ["Nb", 0.8406, 0.8953, 0.7717], ["La", 0.8112, 0.3894, 0.6667], ["O", 0.2575, 0.1891, 0.7843], ["La", 0.4152, 0.334, 0.6615], ["La", 0.5525, 0.0353, 0.7899], ["O", 0.8752, 0.1874, 0.9605], ["La", 0.5998, 0.5263, 0.8601], ["Nb", 0.0726, 0.7017, 0.8617], ["La", 0.1944, 0.6132, 0.7965], ["La", 0.778, 0.4865, 0.7934], ["O", 0.7836, 0.7269, 0.792], ["O", 0.2054, 0.1873, 0.683], ["La", 0.9176, 0.951, 0.8633], ["O", 0.387, 0.6324, 0.7727], ["O", 0.3759, 0.6916, 0.6309], ["La", 0.6376, 0.7273, 0.9349], ["O", 0.2524, 0.8049, 0.8808], ["O", 0.975, 0.4599, 0.7763], ["O", 0.7183, 0.8018, 0.7401], ["O", 0.2042, 0.3352, 0.6323], ["O", 0.6917, 0.8996, 0.9642], ["O", 0.5352, 0.2237, 0.6866], ["O", 0.9928, 0.4905, 0.633], ["La", 0.1947, 0.3916, 0.8608], ["O", 0.5218, 0.8402, 0.9138], ["La", 0.6562, 0.0786, 0.9344], ["La", 0.1716, 0.643, 0.6659], ["O", 0.9542, 0.1826, 0.8534], ["La", 0.0212, 0.2069, 0.6613], ["La", 0.1192, 0.9484, 0.6624], ["O", 0.588, 0.4703, 0.9062], ["La", 0.7906, 0.2778, 0.8607], ["O", 0.8334, 0.6938, 0.9583], ["O", 0.7309, 0.4333, 0.8417], ["O", 0.2771, 0.1477, 0.962], ["O", 0.5185, 0.5026, 0.9609], ["O", 0.0475, 0.6939, 0.8202], ["O", 0.4989, 0.8422, 0.6773], ["La", 0.1348, 0.9273, 0.8004], ["O", 0.5586, 0.2649, 0.7822], ["O", 0.8666, 0.9015, 0.9108], ["O", 0.6746, 0.487, 0.6909], ["O", 0.0066, 0.9018, 0.7546], ["La", 0.4964, 0.8339, 0.8659], ["O", 0.7302, 0.2838, 0.727], ["O", 0.914, 0.103, 0.7517], ["La", 0.7244, 0.9671, 0.7062], ["O", 0.9715, 0.0001, 0.8066], ["O", 0.379, 0.0779, 0.819], ["O", 0.6559, 0.998, 0.6159]]}, "structure_after_r2scan": {"lattice_angstrom": [[9.567, 5.524, 0.0], [-9.567, 5.524, 0.0], [0.0, 0.0, 47.35]], "sites_fractional": [["Ga", 0.9973, 0.4956, 0.5945], ["Ga", 0.1754, 0.8298, 0.5949], ["Ga", 0.0038, 0.0037, 0.5939], ["Ga", 0.1708, 0.3304, 0.5949], ["Ga", 0.3342, 0.6635, 0.5929], ["Ga", 0.3353, 0.1611, 0.5959], ["Ga", 0.5006, 0.5072, 0.5948], ["Ga", 0.666, 0.8513, 0.5912], ["Ga", 0.5149, 0.9975, 0.5883], ["Ga", 0.6616, 0.3286, 0.5934], ["Ga", 0.8354, 0.6696, 0.5863], ["Ga", 0.8159, 0.1516, 0.5906], ["N", 0.1652, 0.6606, 0.5797], ["N", 0.3414, 0.998, 0.5802], ["N", 0.1722, 0.1646, 0.5797], ["N", 0.3331, 0.498, 0.5793], ["N", 0.4938, 0.8236, 0.5759], ["N", 0.498, 0.337, 0.5811], ["N", 0.6693, 0.6767, 0.5806], ["N", 0.8397, 0.0002, 0.5775], ["N", 0.6672, 0.1728, 0.5757], ["N", 0.83, 0.4986, 0.5796], ["N", 0.0073, 0.835, 0.5804], ["N", 0.9943, 0.3242, 0.5815], ["Ga", 0.1669, 0.6661, 0.5386], ["Ga", 0.3342, 0.0004, 0.5385], ["Ga", 0.1682, 0.1673, 0.5388], ["Ga", 0.3329, 0.4996, 0.5384], ["Ga", 0.4984, 0.8313, 0.536], ["Ga", 0.4987, 0.3334, 0.5392], ["Ga", 0.6648, 0.6676, 0.5378], ["Ga", 0.8349, 0.0003, 0.5369], ["Ga", 0.6672, 0.1681, 0.5359], ["Ga", 0.8329, 0.4977, 0.5377], ["Ga", 0.0033, 0.8359, 0.5379], ["Ga", 1.0, 0.332, 0.5391], ["N", 0.0, 0.5, 0.5242], ["N", 0.1667, 0.8333, 0.5242], ["N", 0.0, 0.0, 0.5242], ["N", 0.1667, 0.3333, 0.5242], ["N", 0.3333, 0.6667, 0.5242], ["N", 0.3333, 0.1667, 0.5242], ["N", 0.5, 0.5, 0.5242], ["N", 0.6667, 0.8333, 0.5242], ["N", 0.5, 0.0, 0.5242], ["N", 0.6667, 0.3333, 0.5242], ["N", 0.8333, 0.6667, 0.5242], ["N", 0.8333, 0.1667, 0.5242], ["Ga", 0.0, 0.5, 0.4829], ["Ga", 0.1667, 0.8333, 0.4829], ["Ga", 0.0, 0.0, 0.4829], ["Ga", 0.1667, 0.3333, 0.4829], ["Ga", 0.3333, 0.6667, 0.4829], ["Ga", 0.3333, 0.1667, 0.4829], ["Ga", 0.5, 0.5, 0.4829], ["Ga", 0.6667, 0.8333, 0.4829], ["Ga", 0.5, 0.0, 0.4829], ["Ga", 0.6667, 0.3333, 0.4829], ["Ga", 0.8333, 0.6667, 0.4829], ["Ga", 0.8333, 0.1667, 0.4829], ["N", 0.1667, 0.6667, 0.4693], ["N", 0.3333, 1.0, 0.4693], ["N", 0.1667, 0.1667, 0.4693], ["N", 0.3333, 0.5, 0.4693], ["N", 0.5, 0.8333, 0.4693], ["N", 0.5, 0.3333, 0.4693], ["N", 0.6667, 0.6667, 0.4693], ["N", 0.8333, 1.0, 0.4693], ["N", 0.6667, 0.1667, 0.4693], ["N", 0.8333, 0.5, 0.4693], ["N", 0.0, 0.8333, 0.4693], ["N", 1.0, 0.3333, 0.4693], ["Ga", 0.1667, 0.6667, 0.428], ["Ga", 0.3333, 1.0, 0.428], ["Ga", 0.1667, 0.1667, 0.428], ["Ga", 0.3333, 0.5, 0.428], ["Ga", 0.5, 0.8333, 0.428], ["Ga", 0.5, 0.3333, 0.428], ["Ga", 0.6667, 0.6667, 0.428], ["Ga", 0.8333, 1.0, 0.428], ["Ga", 0.6667, 0.1667, 0.428], ["Ga", 0.8333, 0.5, 0.428], ["Ga", 0.0, 0.8333, 0.428], ["Ga", 1.0, 0.3333, 0.428], ["N", 0.0, 0.5, 0.4145], ["N", 0.1667, 0.8333, 0.4145], ["N", 0.0, 0.0, 0.4145], ["N", 0.1667, 0.3333, 0.4145], ["N", 0.3333, 0.6667, 0.4145], ["N", 0.3333, 0.1667, 0.4145], ["N", 0.5, 0.5, 0.4145], ["N", 0.6667, 0.8333, 0.4145], ["N", 0.5, 0.0, 0.4145], ["N", 0.6667, 0.3333, 0.4145], ["N", 0.8333, 0.6667, 0.4145], ["N", 0.8333, 0.1667, 0.4145], ["Ga", 0.0, 0.5, 0.3732], ["Ga", 0.1667, 0.8333, 0.3732], ["Ga", 0.0, 0.0, 0.3732], ["Ga", 0.1667, 0.3333, 0.3732], ["Ga", 0.3333, 0.6667, 0.3732], ["Ga", 0.3333, 0.1667, 0.3732], ["Ga", 0.5, 0.5, 0.3732], ["Ga", 0.6667, 0.8333, 0.3732], ["Ga", 0.5, 0.0, 0.3732], ["Ga", 0.6667, 0.3333, 0.3732], ["Ga", 0.8333, 0.6667, 0.3732], ["Ga", 0.8333, 0.1667, 0.3732], ["N", 0.1667, 0.6667, 0.3596], ["N", 0.3333, 1.0, 0.3596], ["N", 0.1667, 0.1667, 0.3596], ["N", 0.3333, 0.5, 0.3596], ["N", 0.5, 0.8333, 0.3596], ["N", 0.5, 0.3333, 0.3596], ["N", 0.6667, 0.6667, 0.3596], ["N", 0.8333, 1.0, 0.3596], ["N", 0.6667, 0.1667, 0.3596], ["N", 0.8333, 0.5, 0.3596], ["N", 0.0, 0.8333, 0.3596], ["N", 1.0, 0.3333, 0.3596], ["H", 0.3333, 1.0, 0.3381], ["H", 0.1667, 0.1667, 0.3381], ["H", 0.3333, 0.5, 0.3381], ["H", 0.5, 0.8333, 0.3381], ["H", 0.6667, 0.6667, 0.3381], ["H", 0.6667, 0.1667, 0.3381], ["H", 0.8333, 0.5, 0.3381], ["H", 0.0, 0.8333, 0.3381], ["H", 1.0, 0.3333, 0.3381], ["Ga", 0.0019, 0.505, 0.9994], ["Ga", 0.1663, 0.8372, 0.9986], ["Ga", 0.9992, 0.0018, 0.0097], ["Ga", 0.1648, 0.3336, 0.0011], ["Ga", 0.3363, 0.6613, 0.9998], ["Ga", 0.3302, 0.1663, 0.9985], ["Ga", 0.5039, 0.5033, 0.9996], ["Ga", 0.6659, 0.8409, 0.0002], ["Ga", 0.4928, 0.9952, 0.9995], ["Ga", 0.6629, 0.3268, 0.9972], ["Ga", 0.8296, 0.6706, 0.997], ["Ga", 0.838, 0.1703, 0.9994], ["N", 0.1684, 0.67, 0.0124], ["N", 0.3301, 0.0018, 0.0135], ["N", 0.1664, 0.1689, 0.015], ["N", 0.3337, 0.4956, 0.0143], ["N", 0.4968, 0.8322, 0.0142], ["N", 0.5001, 0.3316, 0.0125], ["N", 0.6686, 0.6735, 0.0133], ["N", 0.8345, 0.0057, 0.015], ["N", 0.6662, 0.1625, 0.0123], ["N", 0.8313, 0.5016, 0.0111], ["N", 0.9977, 0.8324, 0.0134], ["N", 0.9997, 0.3384, 0.0138], ["Ga", 0.1673, 0.667, 0.054], ["Ga", 0.3332, 0.0005, 0.0543], ["Ga", 0.1696, 0.1696, 0.056], ["Ga", 0.3342, 0.5, 0.0549], ["Ga", 0.4991, 0.8332, 0.0547], ["Ga", 0.5005, 0.3332, 0.0538], ["Ga", 0.667, 0.6675, 0.0542], ["Ga", 0.8309, 0.0007, 0.0561], ["Ga", 0.6661, 0.1661, 0.0538], ["Ga", 0.8325, 0.4997, 0.0533], ["Ga", 0.9996, 0.83, 0.0553], ["Ga", 0.9998, 0.3343, 0.0548], ["N", 0.0, 0.5, 0.0684], ["N", 0.1667, 0.8333, 0.0684], ["N", 0.0, 0.0, 0.0684], ["N", 0.1667, 0.3333, 0.0684], ["N", 0.3333, 0.6667, 0.0684], ["N", 0.3333, 0.1667, 0.0684], ["N", 0.5, 0.5, 0.0684], ["N", 0.6667, 0.8333, 0.0684], ["N", 0.5, 0.0, 0.0684], ["N", 0.6667, 0.3333, 0.0684], ["N", 0.8333, 0.6667, 0.0684], ["N", 0.8333, 0.1667, 0.0684], ["Ga", 0.0, 0.5, 0.1097], ["Ga", 0.1667, 0.8333, 0.1097], ["Ga", 0.0, 0.0, 0.1097], ["Ga", 0.1667, 0.3333, 0.1097], ["Ga", 0.3333, 0.6667, 0.1097], ["Ga", 0.3333, 0.1667, 0.1097], ["Ga", 0.5, 0.5, 0.1097], ["Ga", 0.6667, 0.8333, 0.1097], ["Ga", 0.5, 0.0, 0.1097], ["Ga", 0.6667, 0.3333, 0.1097], ["Ga", 0.8333, 0.6667, 0.1097], ["Ga", 0.8333, 0.1667, 0.1097], ["N", 0.1667, 0.6667, 0.1232], ["N", 0.3333, 1.0, 0.1232], ["N", 0.1667, 0.1667, 0.1232], ["N", 0.3333, 0.5, 0.1232], ["N", 0.5, 0.8333, 0.1232], ["N", 0.5, 0.3333, 0.1232], ["N", 0.6667, 0.6667, 0.1232], ["N", 0.8333, 1.0, 0.1232], ["N", 0.6667, 0.1667, 0.1232], ["N", 0.8333, 0.5, 0.1232], ["N", 0.0, 0.8333, 0.1232], ["N", 1.0, 0.3333, 0.1232], ["Ga", 0.1667, 0.6667, 0.1646], ["Ga", 0.3333, 1.0, 0.1646], ["Ga", 0.1667, 0.1667, 0.1646], ["Ga", 0.3333, 0.5, 0.1646], ["Ga", 0.5, 0.8333, 0.1646], ["Ga", 0.5, 0.3333, 0.1646], ["Ga", 0.6667, 0.6667, 0.1646], ["Ga", 0.8333, 1.0, 0.1646], ["Ga", 0.6667, 0.1667, 0.1646], ["Ga", 0.8333, 0.5, 0.1646], ["Ga", 0.0, 0.8333, 0.1646], ["Ga", 1.0, 0.3333, 0.1646], ["N", 0.0, 0.5, 0.1781], ["N", 0.1667, 0.8333, 0.1781], ["N", 0.0, 0.0, 0.1781], ["N", 0.1667, 0.3333, 0.1781], ["N", 0.3333, 0.6667, 0.1781], ["N", 0.3333, 0.1667, 0.1781], ["N", 0.5, 0.5, 0.1781], ["N", 0.6667, 0.8333, 0.1781], ["N", 0.5, 0.0, 0.1781], ["N", 0.6667, 0.3333, 0.1781], ["N", 0.8333, 0.6667, 0.1781], ["N", 0.8333, 0.1667, 0.1781], ["Ga", 0.0, 0.5, 0.2194], ["Ga", 0.1667, 0.8333, 0.2194], ["Ga", 0.0, 0.0, 0.2194], ["Ga", 0.1667, 0.3333, 0.2194], ["Ga", 0.3333, 0.6667, 0.2194], ["Ga", 0.3333, 0.1667, 0.2194], ["Ga", 0.5, 0.5, 0.2194], ["Ga", 0.6667, 0.8333, 0.2194], ["Ga", 0.5, 0.0, 0.2194], ["Ga", 0.6667, 0.3333, 0.2194], ["Ga", 0.8333, 0.6667, 0.2194], ["Ga", 0.8333, 0.1667, 0.2194], ["N", 0.1667, 0.6667, 0.2329], ["N", 0.3333, 1.0, 0.2329], ["N", 0.1667, 0.1667, 0.2329], ["N", 0.3333, 0.5, 0.2329], ["N", 0.5, 0.8333, 0.2329], ["N", 0.5, 0.3333, 0.2329], ["N", 0.6667, 0.6667, 0.2329], ["N", 0.8333, 1.0, 0.2329], ["N", 0.6667, 0.1667, 0.2329], ["N", 0.8333, 0.5, 0.2329], ["N", 0.0, 0.8333, 0.2329], ["N", 1.0, 0.3333, 0.2329], ["H", 0.3333, 1.0, 0.2545], ["H", 0.1667, 0.1667, 0.2545], ["H", 0.3333, 0.5, 0.2545], ["H", 0.5, 0.8333, 0.2545], ["H", 0.6667, 0.6667, 0.2545], ["H", 0.6667, 0.1667, 0.2545], ["H", 0.8333, 0.5, 0.2545], ["H", 0.0, 0.8333, 0.2545], ["H", 1.0, 0.3333, 0.2545], ["O", 0.7239, 0.5191, 0.7442], ["O", 0.0974, 0.9045, 0.854], ["O", 0.864, 0.3163, 0.9132], ["O", 0.7254, 0.1804, 0.8151], ["La", 0.93, 0.1946, 0.7995], ["La", 0.7834, 0.4932, 0.9307], ["O", 0.3671, 0.28, 0.8443], ["La", 0.8281, 0.7141, 0.7093], ["O", 0.1318, 0.3783, 0.8167], ["O", 0.2854, 0.9215, 0.6972], ["O", 0.4232, 0.3263, 0.7273], ["La", 0.5109, 0.0481, 0.6583], ["O", 0.2227, 0.1471, 0.9019], ["O", 0.3398, 0.6394, 0.962], ["O", 0.6675, 0.3054, 0.9589], ["O", 0.019, 0.4089, 0.6842], ["O", 0.6892, 0.9195, 0.7911], ["O", 0.3943, 0.5529, 0.8539], ["Nb", 0.4081, 0.2547, 0.8027], ["O", 0.6455, 0.282, 0.6305], ["La", 0.3773, 0.5166, 0.7352], ["La", 0.5414, 0.685, 0.8069], ["O", 0.5672, 0.1182, 0.8856], ["O", 0.9391, 0.9748, 0.6975], ["Nb", 0.6094, 0.3562, 0.7223], ["O", 0.9927, 0.6926, 0.6827], ["Nb", 0.3245, 0.8444, 0.7285], ["O", 0.6619, 0.7662, 0.8566], ["O", 0.4144, 0.8142, 0.8201], ["O", 0.2578, 0.8658, 0.7631], ["La", 0.3463, 0.3557, 0.9341], ["O", 0.6783, 0.7598, 0.6763], ["O", 0.3847, 0.5365, 0.6834], ["La", 0.0793, 0.9782, 0.9348], ["O", 0.0145, 0.5041, 0.9583], ["O", 0.5224, 0.5502, 0.6331], ["O", 0.9288, 0.624, 0.8864], ["O", 0.1642, 0.6026, 0.8567], ["O", 0.5137, 0.9386, 0.7373], ["La", 0.2938, 0.7738, 0.9367], ["Nb", 0.5012, 0.6831, 0.6605], ["La", 0.3401, 0.0799, 0.8699], ["O", 0.1496, 0.3442, 0.7383], ["O", 0.7534, 0.1347, 0.6726], ["Nb", 0.0142, 0.3539, 0.9389], ["O", 0.1446, 0.3192, 0.9625], ["O", 0.1527, 0.4009, 0.911], ["O", 0.1897, 0.8263, 0.6331], ["O", 0.1501, 0.8406, 0.96], ["O", 0.9895, 0.0086, 0.6319], ["O", 0.2341, 0.6504, 0.7207], ["La", 0.9977, 0.4253, 0.7328], ["O", 0.3361, 0.1334, 0.6344], ["O", 0.4624, 0.9755, 0.9613], ["La", 0.1233, 0.122, 0.7329], ["O", 0.5206, 0.456, 0.8029], ["Nb", 0.8242, 0.8809, 0.7718], ["La", 0.8011, 0.38, 0.6672], ["O", 0.2468, 0.1773, 0.7816], ["La", 0.41, 0.3298, 0.6645], ["La", 0.5294, 0.0151, 0.7906], ["O", 0.8702, 0.1885, 0.9603], ["La", 0.5867, 0.512, 0.8595], ["Nb", 0.079, 0.7156, 0.8627], ["La", 0.1799, 0.5957, 0.8039], ["La", 0.7682, 0.4834, 0.7937], ["O", 0.7729, 0.7162, 0.7943], ["O", 0.1954, 0.1797, 0.6839], ["La", 0.8902, 0.9393, 0.8597], ["O", 0.3655, 0.6173, 0.7746], ["O", 0.3727, 0.6926, 0.6309], ["La", 0.6557, 0.7369, 0.9312], ["O", 0.2459, 0.8326, 0.8871], ["O", 0.9602, 0.4497, 0.7801], ["O", 0.6976, 0.7841, 0.7408], ["O", 0.1913, 0.3339, 0.6328], ["O", 0.6899, 0.8947, 0.9635], ["O", 0.5316, 0.2171, 0.6877], ["O", 0.9843, 0.4949, 0.6323], ["La", 0.1845, 0.3495, 0.8605], ["O", 0.5191, 0.8365, 0.9128], ["La", 0.6516, 0.0792, 0.9333], ["La", 0.1651, 0.641, 0.6649], ["O", 0.9311, 0.1681, 0.854], ["La", 0.0134, 0.2029, 0.6627], ["La", 0.1144, 0.9457, 0.6633], ["O", 0.5872, 0.4893, 0.907], ["La", 0.7685, 0.26, 0.8609], ["O", 0.8327, 0.688, 0.9583], ["O", 0.7166, 0.4209, 0.8411], ["O", 0.2832, 0.1612, 0.9614], ["O", 0.523, 0.5153, 0.9616], ["O", 0.0319, 0.6885, 0.8217], ["O", 0.4808, 0.8307, 0.6788], ["La", 0.1202, 0.917, 0.7999], ["O", 0.5477, 0.2509, 0.7792], ["O", 0.8785, 0.9046, 0.9093], ["O", 0.666, 0.4813, 0.6907], ["O", 0.9897, 0.8844, 0.7547], ["La", 0.431, 0.7699, 0.8673], ["O", 0.7499, 0.3016, 0.7234], ["O", 0.8927, 0.0726, 0.7521], ["La", 0.7187, 0.9693, 0.7088], ["O", 0.9593, 0.9923, 0.8065], ["O", 0.3658, 0.068, 0.8181], ["O", 0.6535, 0.9967, 0.616]]}, "definitions": "The barrier for holes is the channel's valence edge less the insulator's, and that for electrons is the insulator's conduction edge less the channel's. By our own rule, the glass's valence edge passes over one filled level for every 20 anions, which in oxides usually puts it 0.2 to 0.7 eV under the highest, and with nitrogen can put it further. Its conduction edge passes over up to as many empty levels that are spread over fewer than ten atoms.", "run_times": ["r²SCAN and HSE06 on the channel's crystal (4 atoms): 11 s on 16 vCPUs (Intel Xeon).", "melt, quench and vibrations of the glass with PET-MAD, 6 runs (92 atoms): 1,123 to 1,785 s each on 4 vCPUs (AMD EPYC, Intel Xeon).", "r²SCAN relaxation of the glass in the DFT code, 6 runs (92 atoms): 192 to 1,268 s each on 16 vCPUs (AMD EPYC, Intel Xeon).", "levels of the glass in the DFT code, once with HSE06 and twice with dielectric-dependent PBE0, 6 runs (92 atoms): 231 to 415 s each on 16 vCPUs (AMD EPYC, Intel Xeon).", "melt and quench of the insulator on the channel with PET-MAD, 10 runs (274 atoms): 575 to 4,287 s each on 16 vCPUs (AMD EPYC, Intel Xeon).", "r²SCAN relaxation of the stack in the DFT code, 10 runs (364 atoms): 432 to 1,181 s each on 16 vCPUs (AMD EPYC, Intel Xeon)."]}